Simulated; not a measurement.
{"formula": "Nd3Ti3O8Se2", "space_group": "P2_1/m", "property": "relaxed structure and formation energy", "method": {"name": "r²SCAN+U (U = 1.4 eV on Ti)", "program": "our DFT code", "known_error": "On oxides and halides with a U in our tests, it missed measured formation enthalpies by 0.03 eV per atom and volumes by 1% on average. Its competing phases and elements may have used any of our builds. Put on one zero, their energies agreed within 0.13 meV per atom in nine of ten, but about one magnetic run in fifty ended in another state."}, "notes": ["A learned potential took the relaxation's first steps, and DFT finished it. No distortion of lower symmetry was looked for, except any that an order of spins or orbitals brings, so the crystal may be unstable against one.", "The hull is built from a list of measured and predicted phases of these elements, in the same method. Most of those were relaxed by a learned potential and then loosely by DFT, which in a few left the potential's cell as it was.", "The energies of the metals with a U, and of O₂, F₂ and Cl₂, each have a shift that is fitted to measured formation enthalpies.", "A label such as Nd1 counts that element's sites, in the structure's order.", "Our list of phases has no other structure of this formula, so none was compared.", "Nd is calculated as trivalent, with its 4f electrons held in the core, so their moment and levels are left out. Its PAW file is pslibrary's, regenerated with an added f projector that was set by agreement with VASP.", "Holding 4f in the core leaves false steps in formation energy from one lanthanide to the next. In our tests against measurement, and relative to La₂O₃, the sesquioxides in plain r²SCAN are bound too weakly by 0.4 eV for each Pr, 0.25 for Nd and 0.1 for Sm, and too strongly by up to 0.1 for Tb to Er and 0.2 for Tm. Gd's and Lu's, with 4f in the valence, are 0.15 and 0.2 too weak on that scale. The steps are smaller in alloys. The energy above the hull mostly cancels these steps. A frozen 4f shell overstates the lanthanides' contraction. In our r²SCAN tests against measured cells, insulators' volumes were typically 2% too large with Pr or Nd and 1 to 2% too small with Dy to Tm, against 0.5% too large with Y, La or Lu.", "Its gap is called direct or indirect in the zone of the magnetic cell, which is twice as large as the crystal's primitive cell and folds its bands.", "In our tests on six oxides and oxyhalides of Ti or V with one d electron, the gap in r²SCAN with a U was 0.1 to 0.7 eV too narrow in three, but about 0.8 too wide in the three whose measured gaps are only 0.1 to 0.2 eV.", "r²SCAN+U can choose the wrong magnetic order, or give one to a crystal that really has none.", "A U can give moments to a compound with one d electron that really has none, as it does the metal SrVO₃, and VO₂, whose ions really pair."], "caution": "Some of these results are doubtful; see the notes after them.", "structure": {"cell": {"a": 9.844, "b": 3.933, "c": 13.678, "beta": 111.51}, "sites": [["Nd", "2e", 0.1112, 0.25, 0.1627], ["Nd", "2e", 0.1815, 0.25, 0.5904], ["Nd", "2e", 0.3292, 0.25, 0.9166], ["Ti", "2e", 0.451, 0.25, 0.4046], ["Ti", "2e", 0.5484, 0.25, 0.2291], ["Ti", "2e", 0.7859, 0.25, 0.5996], ["O", "2e", 0.2503, 0.25, 0.4246], ["O", "2e", 0.3764, 0.25, 0.2487], ["O", "2e", 0.4049, 0.25, 0.7656], ["O", "2e", 0.5272, 0.25, 0.0844], ["O", "2e", 0.5716, 0.25, 0.5655], ["O", "2e", 0.6423, 0.25, 0.3838], ["O", "2e", 0.859, 0.25, 0.7402], ["O", "2e", 0.9152, 0.25, 0.5303], ["Se", "2e", 0.8201, 0.25, 0.9811], ["Se", "2e", 0.8652, 0.25, 0.2531]], "relaxed_in": "r²SCAN+U (U = 1.4 eV on Ti)", "before_relaxation": {"source": "a calculated one from the Materials Project", "space_group": "P2_1/m", "cell": {"a": 9.82, "b": 3.943, "c": 13.524, "beta": 111.2}, "sites": [["Nd", "2e", 0.1101, 0.25, 0.1635], ["Nd", "2e", 0.1767, 0.25, 0.5859], ["Nd", "2e", 0.3308, 0.25, 0.916], ["Ti", "2e", 0.4484, 0.25, 0.4071], ["Ti", "2e", 0.5516, 0.25, 0.233], ["Ti", "2e", 0.7786, 0.25, 0.5982], ["O", "2e", 0.2525, 0.25, 0.427], ["O", "2e", 0.3762, 0.25, 0.2539], ["O", "2e", 0.4063, 0.25, 0.7627], ["O", "2e", 0.5263, 0.25, 0.0859], ["O", "2e", 0.5613, 0.25, 0.5705], ["O", "2e", 0.6398, 0.25, 0.3918], ["O", "2e", 0.8607, 0.25, 0.7404], ["O", "2e", 0.9153, 0.25, 0.5299], ["Se", "2e", 0.8191, 0.25, 0.9807], ["Se", "2e", 0.8614, 0.25, 0.2536]]}}, "values": {"formation_energy_eV_per_atom": -3.259, "energy_above_hull_meV_per_atom": 0, "band_gap_eV": 0.98, "gap_is_direct": false, "least_direct_gap_eV": 1.01, "density_g_per_cm3": 5.81, "volume_Å3_per_atom": 15.39, "magnetic_order_without_4f_moments": "antiferromagnetic", "kind_of_order_is_decided_in_this_method": true, "net_moment_without_4f_moments_μB_per_formula_unit": 0.0, "dimensions_of_bonding": 3, "is_polar": false, "nearest_neighbours_Å": {"Ti–O": 1.79, "Nd–O": 2.33, "Ti–Se": 3.01, "Nd–Se": 3.03}, "neighbours": {"Nd1": "3 O (2 at 2.33 and 1 at 2.44 Å) and 4 Se (3 at 3.03 and 1 at 3.10 Å)", "Nd2": "7 O at 2.44 to 2.59 Å and 2 Se at 3.06 Å", "Nd3": "4 O (1 at 2.41, 2 at 2.42 and 1 at 2.44 Å) and 4 Se (2 at 3.08 and 2 at 3.11 Å)", "Ti1": "6 O at 1.98 to 2.09 Å [TiO₆ octahedron, angles 78 to 102°]", "Ti2": "5 O at 1.81 to 2.01 Å, 1 Ti at 2.89 Å and 1 Se at 3.01 Å [TiO₅Se octahedron, uneven bonds, angles 77 to 114°]", "Ti3": "6 O (5 at 1.79 to 2.00 and 1 at 2.77 Å)", "O1": "3 Ti (2 at 2.00 and 1 at 2.09 Å) and 1 Nd at 2.59 Å", "O2": "2 Ti at 1.81 and 1.98 Å (99° apart) and 1 Nd at 2.44 Å", "O3": "2 Ti at 2.01 Å (155° apart) and 2 Nd at 2.44 and 2.59 Å", "O4 and O8": "1 Ti at 1.85 to 1.91 Å and 3 Nd at 2.41 to 2.52 Å", "O5": "4 Ti (1 at 1.99, 2 at 2.04 and 1 at 2.08 Å)", "O6": "3 Ti (1 at 1.97, 1 at 2.01 and 1 at 2.77 Å, the nearest two 93° apart) and 2 Nd at 2.56 Å", "O7": "1 Ti at 1.79 Å and 2 Nd at 2.33 Å", "Se1": "5 Nd (3 at 3.03 and 2 at 3.08 Å)", "Se2": "1 Ti at 3.01 Å and 5 Nd (2 at 3.06, 1 at 3.10 and 2 at 3.11 Å)"}, "shortest_distances_of_other_pairs_Å": {"Nd–Ti": 3.32, "Nd–Nd": 3.84}, "lowest_mixture_of_other_formulas": [{"formula": "NdTi2O5", "space_group": "Pbam", "share_of_atoms": 0.5, "formation_energy_eV_per_atom": -3.479, "structure_is_by_analogy": true}, {"formula": "Nd2Ti2O7", "space_group": "P2_1", "share_of_atoms": 0.229, "formation_energy_eV_per_atom": -3.619, "structure_is_from": "the Materials Project"}, {"formula": "Nd2Se3", "space_group": "Pnma", "share_of_atoms": 0.208, "formation_energy_eV_per_atom": -2.213, "structure_is_by_analogy": true}, {"formula": "TiO2", "space_group": "I4_1/amd", "share_of_atoms": 0.062, "formation_energy_eV_per_atom": -3.301, "structure_is_from": "the Materials Project"}], "energy_above_that_mixture_meV_per_atom": -23}, "notes_on_the_results": {"notes": ["Through its 3 O and 4 Se, Nd1 shares edges with 7 Nd, and corners with 4 Nd and 5 Ti. Through its 7 O and 2 Se, Nd2 shares faces with 3 Nd and 4 Ti, edges with 2 Nd, and corners with 4 Nd and 4 Ti. Through its 4 O and 4 Se, Nd3 shares faces with 3 Nd and 2 Ti, edges with 5 Nd, and corners with 4 Nd and 1 Ti. Through its 6 O, Ti1 shares edges with 6 Ti, and corners with 4 Nd and 2 Ti (Ti–O–Ti 150°). Through its 5 O and 1 Se, Ti2 shares faces with 4 Nd, an edge with 1 Ti, and corners with 3 Nd and 3 Ti (Ti–O–Ti 155 to 177°). Through its 6 O, Ti3 shares faces with 2 Nd, edges with 3 Ti, and corners with 3 Nd and 3 Ti (Ti–O–Ti 158 to 177°).", "The formation energy is relative to double hcp Nd, Ti's fitted energy, O₂'s fitted energy and trigonal Se.", "The TiO₂ in the mixture lies 8 meV per atom below its usual form, which is in space group P4_2/mnm (COD 9001681).", "The relaxed crystal is itself among the listed phases, one from the Materials Project, and the Materials Project or the COD lists a sample in its space group.", "Occupations of the d shells' natural orbitals, out of 1 for each spin, with U = 1.4 eV on Ti: Ti1, majority 0.90, 0.25, 0.21, 0.13, 0.11 and minority 0.23, 0.20, 0.11, 0.10, 0.09; Ti2, majority 0.30, 0.28, 0.21, 0.18, 0.16 and minority 0.29, 0.28, 0.18 × 2, 0.15; Ti3, 0.28, 0.27, 0.23, 0.19, 0.14 in both spins.", "The electrons with a U may settle in several states, and this is the lowest that a search found in this cell."]}, "run_times": {"relaxation_and_ground_state": ["The learned potential PET-OMat, first guess at the structure, which DFT may not use (32 atoms): 10 s on 4 vCPUs (AMD EPYC).", "Our DFT code, r²SCAN+U single point, 20 runs (spin-polarised): from 9 s (32 atoms, 18 k-points) to 4.0 min (64 atoms, 40 k-points) on 16 vCPUs, summing to 18 min.", "Our DFT code, r²SCAN+U single point (32 atoms, 24 k-points, light settings): 24 s on 4 vCPUs (Intel Xeon).", "Our DFT code, r²SCAN+U search for the lowest filling of the orbitals (32 atoms, 8 k-points, spin-polarised, light settings): 20 min on 4 vCPUs (Intel Xeon).", "Our DFT code, r²SCAN+U search for the lowest filling of the orbitals (64 atoms, 4 k-points, spin-polarised, light settings): 72 s on 16 vCPUs (Intel Xeon).", "Our DFT code, r²SCAN+U relaxation, 2 runs (spin-polarised): 98 s (32 atoms, 48 k-points, 8 steps) and 2.2 min (64 atoms, 30 k-points, 6 steps) on 16 vCPUs.", "Our DFT code, r²SCAN+U single point with band energies, 2 runs (64 atoms, 40 k-points, spin-polarised): 3.3 min (bands at 90 k-points) and 4.5 min (bands at 38 k-points) on 16 vCPUs.", "Together these used 9.7 vCPU-hours."]}}